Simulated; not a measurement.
{"step": "Rh(CH2CHCH2)3* + O* → Rh(CH2CHCH2)2* + CH2CHCH2O*", "covered_by": "O*, 16 in the cell, or 10.2 a nm²", "face": "Rh(111)", "about": "Part of a network of reactions for the thermal atomic layer deposition of Rh on itself. The slab was cut from the crystal at rev-vdW-DF2's lattice (a = 3.811 Å), and is 6.6 Å thick, with its lowest 50% of atoms held. In rev-vdW-DF2's tests of this slab with Cl, CO and an adatom, a finer k-mesh than the energies' moved an energy of adsorption by up to 0.01 eV (0.6%), a wider cell (where the site was the same) by 0.04 eV (2.1%), and more held layers by 0.06 eV (3.0%), where the percentages are of those energies' mean size. The clean slab has no moment in rev-vdW-DF2, but r²SCAN+rVV10 has a magnetic state that is 3 meV an atom lower, which isn't used.", "method": "Plane-wave PAW DFT in our DFT code. rev-vdW-DF2 made the structures and vibrations, from starts that learned potentials proposed, and r²SCAN+rVV10, optB88-vdW and RPBE are single points on those structures. optB88-vdW is close kin to rev-vdW-DF2, so their agreement shows little. RPBE has no dispersion, so it binds large fragments too weakly, to the slab and to each other. A star marks what is adsorbed. Energies are electronic, with no zero-point energy unless they say so. PET-MAD ran with D3 dispersion. The slab is Rh100, with its lowest 50 atoms held, in a cell of 1.57 nm² by 27.5 Å, with a dipole correction. Its k-mesh is 2×2 shifted for structures and 3×3 for energies, which are extrapolated from a Gaussian smearing of 0.2 eV. Each energy had a search for lower electronic states. rev-vdW-DF2's also tested for a magnet, and the other methods have spin only where it found one. In a bond or a structure the slab's atoms are marked (s) and the layer's (l), and z is from the slab's highest atom under the layer alone. Atoms count as bonded within 1.22 times the sum of their covalent radii plus 0.1 Å, and hollows of different stacking aren't told apart. Wavenumbers are with the slab held still, so by the reduced mass the stretch of a bond to one of its atoms is too low, by up to about half where that atom is much the lighter. The layer is held still too, so the stretch of a heavy atom's bond to one of its light atoms can be several times too low. The layer's copies are spectators, and whatever the equation names is added to them. Every structure has that same count, which stay whole on the slab but are arranged anew, and its energy is taken against the layer alone, as its own search arranged it, which needn't be the lowest way. What is added can squeeze the spectators into the rest of a small cell, which can cost more than on a wide face at this coverage. Only a metal atom that is added, bare or in a complex, may bond to spectators, and not if one of its ligands is their like. Any other bond to one counts as another species, and so as another step. Whether such a layer would form, or last at a process's temperature, isn't tested here. Each reactant and product is at its lowest found, in a cell of its own with the whole layer. But Rh(CH2CHCH2)3* was sought by landing the free molecule, so a lower form may lie behind a barrier. A path may pass through such a form, and the values still count from the given one.", "the_layer_alone_in_rev-vdW-DF2": {"copies_by_their_bonds": {"O to 3 Rh": 16}}, "search": "The learned potential PET-MAD began 64 scans, and refined the lowest. DFT tried 1 of its lowest paths, and a lower one may exist. Moves between sites, of the spectators too, are taken to be faster than the step.", "known_errors": ["Against 15 barriers of small molecules on Ru, Rh, Ir and NiAl, derived from measurements (three are those of functionals that match molecular beams, one of them RPBE), the mean absolute error was 0.41 eV (46% of the mean size) in rev-vdW-DF2, 0.50 (55%) in r²SCAN+rVV10, 0.35 (39%) in optB88-vdW and 0.16 (18%) in RPBE. On average rev-vdW-DF2 put the 7 from the gas 0.56 eV (77%) too low, the 5 splittings on the surface 0.29 eV (31%) too low and the 3 recombinations 0.28 eV (22%) too high. In rev-vdW-DF2, 29 differences between them of over 0.2 eV (0.87 on average) were 58% off, and 86% had the right sign. So rev-vdW-DF2 missed our pass mark (0.2 eV and 25%, with differences under 50% off and 85% right in sign). RPBE met it. Trends between faces are barely tested. No measured case had a halogen, a precursor or a large ligand, or was on Mo or a silicide.", "In all 26 whole reactions that were checked against tabulated enthalpies (of metal halides, carbonyls and RuO₄), all four methods put the way from the gaseous precursor to the film too far uphill, by a mean 1.6 to 1.9 eV a molecule (47% to 57% of the mean size). Their spread doesn't show this error, and how it's shared among the steps is unknown.", "That check is of clean faces. Among spectators only two values were checked, water's binding among O on Ru and CO's barrier to burning among O on Rh (with 0.44 of a layer, against the measured 0.5), and the mean absolute error was 0.18 eV (20% of the mean size) in rev-vdW-DF2, 0.33 (37%) in r²SCAN+rVV10, 0.18 (21%) in optB88-vdW and 0.27 (30%) in RPBE. These are too few for a pass.", "A lower arrangement may exist. A fragment that is no step's reactant has seldom had such a start.", "Of 161 random states and tops on covered faces, a search twice as long from another seed found one lower by over 0.1 eV for 29 (18%), by 1.12 eV at most, and only a higher one for 25. It found one for 1 of the 2 that had none.", "In 14 random cases with no spin in the narrower cells, VASP's r²SCAN+rVV10 gave the saddles' heights over their two ends within 0.008 eV of this program's on average (1.0% of their mean size), and 0.04 eV at worst."], "outcome": "On the lowest proposed path DFT couldn't converge this step's saddle, so the barrier is only an estimate, which may be too high or too low. The top is no stationary point: DFT relaxed it with its reacting coordinates held where PET-MAD's path was highest, and with springs on any other bond within the adsorbate that was about to part. Its distances from the slab were held too, as a first relaxation slid away from that point or was otherwise unsound. ", "top_above_the_reactants_eV": {"clean": {"rev-vdW-DF2": 1.43, "r²SCAN+rVV10": 1.58, "optB88-vdW": 1.31, "RPBE": 1.15}}, "in_rev-vdW-DF2": {"apart": {"Rh(CH2CHCH2)3*": "C to 1 Rh", "O*": "O to 3 Rh"}, "at_the_top": {"bonds_to_the_slab_Å": {"C2–Rh(s)": [2.1], "O26–Rh(s)": [1.96, 2.0, 2.03]}, "own_bonds_Å": {"C2–C5": 1.46, "C5–C7": 1.35, "Rh1–C10": 2.09, "Rh1–C13": 2.14, "C10–C13": 1.44, "Rh1–C15": 2.23, "C13–C15": 1.4, "Rh1–C18": 2.2, "Rh1–C21": 2.12, "C18–C21": 1.41, "Rh1–C23": 2.1, "C21–C23": 1.43}, "bader_charge_e": -0.02, "bader_charges_e": {"Rh1": 0.53, "C2": -0.14, "C5": -0.06, "C7": -0.04, "C10": -0.06, "C13": -0.06, "C15": -0.09, "C18": -0.12, "C21": -0.04, "C23": -0.07, "O26": -0.74}, "work_function_eV": {"the_layer_alone": 6.56, "with_it": 4.28}, "wavenumbers_cm-1": "31i 22 38 47 62 74 92 104 128 143 170 176 186 268 320 332 358 372 378 387 398 434 439 468 527 532 543 652 724 735 749 761 785 901 906 907 926 937 939 964 964 979 990 994 997 1011 1015 1043 1177 1180 1187 1220 1221 1272 1348 1380 1382 1415 1445 1457 1483 1493 1575 2783 3005 3009 3013 3019 3037 3044 3052 3070 3071 3094 3096 3108 3130 3145", "to_the_nearest_spectators_Å": ["H14–O(l) 2.19", "H4–O(l) 2.31", "H19–O(l) 2.59"]}}, "notes": ["Rh(CH2CHCH2)3* is bound differently on the clean face (Rh to 3 Rh; C to 1 Rh (×3); C to 2 Rh; H to 1 Rh), so the two faces' values are of unlike states.", "Some of the clean face's values are from a cell of another width.", "The two faces' tops are bound in unlike ways, so their difference includes a change of path."], "doubts": ["Some of these results are doubtful; see the notes after them."], "notes_on_the_results": {"doubts": ["On PET-MAD 8 of 64 starts of Rh(CH2CHCH2)3* on the clean face broke up, so it may split as it lands. Its state is only the lowest that stayed whole.", "On the clean face, past the top the new bond has formed, but the products are still joined. DFT didn't follow the rest of the way, so the barrier may be too low."]}, "run_times": ["a search for a fragment's layers with the learned potential PET-MAD (133 atoms): 1,316 s on 16 vCPUs (AMD EPYC).", "anneals by molecular dynamics, and relaxations with a learned potential, and not DFT (116 atoms): 147 s on one shared H100.", "relaxations with a learned potential, and not DFT (116 atoms): 1 s on one shared H100.", "rev-vdW-DF2 relaxation of a slab in our DFT code, 4 runs (116 atoms): 80 to 96 s each on 16 vCPUs (AMD EPYC).", "rev-vdW-DF2 single point on a slab in our DFT code, with a search for lower electronic states, 3 runs (116 atoms): 58 to 1,114 s each on 16 vCPUs (AMD EPYC).", "a search for a fragment's poses with the learned potential PET-MAD (125 atoms): 641 s on 16 vCPUs (AMD EPYC).", "a search for a step's saddles with the learned potential PET-MAD, 2 runs (126 to 142 atoms): 6,554 to 9,455 s each on 16 vCPUs (AMD EPYC, Intel Xeon).", "a search for a fragment's poses among spectators with the learned potential PET-MAD (141 atoms): 646 s on 16 vCPUs (Intel Xeon).", "rev-vdW-DF2 search for a saddle and its ends in our DFT code, with the learned potential PET-MAD choosing the steps (142 atoms): 7,619 s on 16 vCPUs (AMD EPYC).", "r²SCAN+rVV10 single point on a slab in our DFT code, with a search for lower electronic states, 2 runs (116 to 142 atoms): 560 to 734 s each on 16 vCPUs (AMD EPYC).", "optB88-vdW single point on a slab in our DFT code, with a search for lower electronic states, 2 runs (116 to 142 atoms): 154 to 665 s each on 16 vCPUs (AMD EPYC, Intel Xeon).", "RPBE single point on a slab in our DFT code, with a search for lower electronic states, 2 runs (116 to 142 atoms): 140 to 248 s each on 16 vCPUs (AMD EPYC, Intel Xeon).", "rev-vdW-DF2 relaxation of a held top in our DFT code, with the learned potential PET-MAD choosing the steps (142 atoms): 195 s on 16 vCPUs (AMD EPYC).", "a run of our DFT code that needed more memory (142 atoms): 2,947 s on 16 vCPUs (Intel Xeon).", "rev-vdW-DF2 single point on a slab in our DFT code, with a search for lower electronic states (142 atoms): 2,559 s on 32 vCPUs (Intel Xeon).", "rev-vdW-DF2 force constants of an adsorbate by finite differences in our DFT code, 5 runs (142 atoms): 1,122 to 4,079 s each on 16 vCPUs (AMD EPYC, Intel Xeon)."]}